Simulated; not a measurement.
{"formula": "AcBr2F", "space_group": "R3m", "property": "effective masses", "method": {"name": "r²SCAN+rVV10 without spin–orbit coupling or phonons, as the bare bands' conductivity masses, averaged over each edge's carriers at 300 K", "program": "The DFT code and BoltzTraP2 26.3.1", "known_error": "In our tests against HSE06 with spin–orbit coupling, r²SCAN's mean masses were 8% off for the electrons of 12 semiconductors and 13% off for the holes of nine, which were mostly too light."}, "notes": ["A carrier's mass is the harmonic mean over directions.", "The distance to the next band is the least at one k-point, among the states within 0.1 eV of the edge.", "Spin–orbit coupling on its heavy atoms can change the masses markedly.", "Coordinates of k are in the reciprocal axes of the conventional cell.", "The remaining notes are on the crystal's structure and ground state.", "The gap of a halide in r²SCAN+rVV10 is typically 25 to 35% too narrow, by our tests.", "With spin–orbit coupling a gap in r²SCAN+rVV10 is usually too narrow, so it needn't be nearer the real one than the gap without."], "structure": {"cell": {"a": 4.359, "c": 20.983}, "sites": [["Ac", "3a", 0, 0, 0], ["Br", "3a", 0, 0, 0.2384], ["Br", "3a", 0, 0, 0.428], ["F", "3a", 0, 0, 0.6665]], "relaxed_in": "r²SCAN+rVV10", "starting_structure": "a calculated one from the Alexandria database"}, "values": {"electron_mass_mₑ": 0.78, "electron_masses_by_direction_mₑ": {"in the ab plane": 0.64, "along c": 1.4}, "electron_density_of_states_mass_mₑ": 0.8, "effective_density_of_conduction_states_at_300_K_per_cm3": 1.8e+19, "conduction_bottom_at": "zone-boundary point k = (0, 0, 1.5)", "distance_to_the_next_conduction_band_eV": 1.52, "hole_mass_mₑ": 1.1, "hole_masses_by_direction_mₑ": {"in the ab plane": 2.4, "along c": 0.54}, "hole_density_of_states_mass_mₑ": 1.4, "effective_density_of_valence_states_at_300_K_per_cm3": 4.1e+19, "valence_top_at": "Γ", "distance_to_the_next_valence_band_eV": 0.25}, "ground_state": {"method": "r²SCAN+rVV10", "program": "dft", "energy_above_hull_meV_per_atom": 14, "magnetic_order": "none"}, "notes_on_the_results": {"notes": ["The remaining notes are on the crystal's structure and ground state.", "The crystal's relaxation began in space group Cm with 4 atoms in the primitive cell, and ended within 0.03 Å of the higher symmetry of space group R3m."]}, "run_times": {"this_property": ["r²SCAN+rVV10 single point with band energies, 5 runs (4 atoms, 81 k-points): from 22 s (bands at 141 k-points) to 37 s (bands at 320 k-points) on 4 vCPUs, summing to 2.5 min.", "BoltzTraP2, band interpolation and Boltzmann transport (4 atoms, 4 bands, 650 irreducible k-points): 13 s on 4 vCPUs (AMD EPYC).", "Together these used 11 vCPU-minutes."]}}